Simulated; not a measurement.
{"formula": "Cd5OS4", "space_group": "I-4m2", "property": "quasiparticle band gap", "method": {"name": "G₀W₀ from r²SCAN with the DFT code's correction for the incomplete basis, without phonons or spin–orbit coupling, but for the values that name the coupling", "program": "The DFT code, with the basis correction from", "known_error": "In our tests on 12 compounds of Cd, G₀W₀ from r²SCAN with the basis correction and the self-energy's diagonal alone missed 12 measured band gaps by 0.1 eV on average (by 4% in the median) and by 0.3 at worst, and was too wide in 5 and too narrow in 7. Spin–orbit coupling was included in those tests. No compound in those tests contains O, or has a measured gap over 2.58 eV, so the error may be larger here."}, "notes": ["For the gap with spin–orbit coupling, each band edge is moved as the coupling moves it in r²SCAN.", "Coordinates of k are in the reciprocal axes of the conventional cell."], "caution": "Some of these results are doubtful; see the notes after them.", "structure": {"cell": {"a": 4.093, "c": 27.639}, "sites": [["Cd", "2a", 0, 0, 0], ["Cd", "4e", 0, 0, 0.2165], ["Cd", "4e", 0, 0, 0.3913], ["O", "2c", 0, 0.5, 0.25], ["S", "4f", 0, 0.5, 0.0543], ["S", "4f", 0, 0.5, 0.6627]], "relaxed_in": "r²SCAN", "starting_structure": "a calculated one, made by putting other elements into a structure from the Materials Project or the Crystallography Open Database and relaxing it with the learned potential PET-OMat"}, "values": {"band_gap_eV": 2.01, "gap_type": "direct, or nearly so", "valence_top_at": "Γ", "conduction_bottom_at": "Γ", "least_direct_gap_eV": 2.01, "numerical_error_eV": 0.25, "quasiparticle_weight_at_valence_top": 0.76, "quasiparticle_weight_at_conduction_bottom": 0.8, "gap_between_the_same_states_in_r²SCAN_eV": 1.17, "gap_between_the_same_states_with_bare_exchange_eV": 7.3, "band_gap_with_spin_orbit_eV": 2.0, "least_direct_gap_with_spin_orbit_eV": 2.0}, "ground_state": {"method": "r²SCAN", "program": "dft", "energy_above_hull_meV_per_atom": 48, "band_gap_eV": 1.17, "magnetic_order": "none"}, "notes_on_the_results": {"notes": ["Other k-points, in another valley or along a flat band, lie so near an edge in energy that whether the gap is direct is too close to tell. Taken at face value, the valence band is 0.01 eV lower at a point near k = (0.07, 0.07, 1) than at Γ.", "On 81 k-points, with the screening and the empty bands cut off at 100 eV, G₀W₀'s gap is an unconverged 1.70 eV between the final edge states. Extrapolating the mesh, from 49 and 81 points, changes that by +0.02 eV. The DFT code's own correction for the incomplete basis, taken from two further runs on that finer mesh, one without it and one with it and with the program's own choice of bands and screening cutoff, changes it by +0.29 eV. The numerical error is about ±0.25 eV, mostly from the basis. The basis's share of that error isn't measured for this crystal, but is taken as 40% of the correction, and at least 0.25 eV.", "The compact d levels of Cd converge very slowly with the basis in GW, so where they form a band edge, the gap rests on the DFT code's correction for that basis, and may be off by a few tenths of an eV. Its accuracy isn't established for Cd, where the error may be larger.", "Spin–orbit coupling changes r²SCAN's gap by under 0.02 eV.", "As is usual, this G₀W₀ takes only the self-energy's diagonal, and linearises the quasiparticle equation. The weights Z are from the runs without the basis correction.", "The DFT code gives the quasiparticle levels and their correction for the basis, and our own scripts extrapolate them in k-points and interpolate them onto a denser mesh of k-points."]}, "run_times": {"this_property": ["G₀W₀@r²SCAN quasiparticle energies with their ground state, 2 runs (10 atoms, 591 bands, 100 eV screening cutoff): 21 s (49 k-points) and 48 s (81 k-points) on 16 vCPUs (AMD EPYC).", "r²SCAN single point with band energies (10 atoms, 49 k-points, bands at 23 k-points): 12 s on 4 vCPUs (Intel Xeon 6975P-C).", "G₀W₀@r²SCAN quasiparticle energies without the basis correction, with their ground state (10 atoms, 81 k-points, 591 bands, 100 eV screening cutoff): 6.8 min on 4 vCPUs (Intel Xeon).", "G₀W₀@r²SCAN quasiparticle energies with the basis correction, with their ground state (10 atoms, 81 k-points, 366 bands, 100 eV screening cutoff): 5.7 min on 4 vCPUs (Intel Xeon).", "r²SCAN+SOC single point with band energies (10 atoms, 49 k-points, with a search for the band edges over many further k-points): 37 s on 4 vCPUs (AMD EPYC 9R45).", "Together these used 72 vCPU-minutes."]}}